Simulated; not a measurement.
{"formula": "Ti5Te4", "space_group": "I4/m", "property": "phonon spectrum", "method": {"name": "harmonic phonons by finite displacements in r²SCAN", "program": "Our DFT code for the forces and phonopy 4.13 for the interpolation, with our own scripts for the force constants and sums", "known_error": "In our tests of r²SCAN, 11 of 136 crystals with a measured structure had an imaginary mode, and in 7 crystals whose lowest mode was at 20i to 73i cm⁻¹, VASP's lay within 9 cm⁻¹ of it."}, "notes": ["Its magnetic state has less symmetry than its space group, as has any distortion that comes with it, which can split modes, and where it makes two kinds of one named point, the softer is listed.", "The electrons are smeared by 0.15 eV, which weakens any anomaly that comes from the Fermi surface.", "The zone's boundary is listed only where a wave doubles the cell.", "r²SCAN can invent an imaginary mode in a magnetic metal: in our test it gave a stable ferromagnet (hcp Co) a large one, in two programs.", "The k-points can move a metal's low modes far: in our tests a denser mesh raised one by half in one metal, and made a large imaginary one real in another.", "The spectrum is that of this magnetic state, and weak moments that the real metal lacks could hide an instability.", "A negative frequency is an imaginary one.", "Wavevectors q are in the reciprocal axes of the conventional cell.", "The values leave out spin–orbit coupling."], "caution": "Some of these results are doubtful; see the notes after them.", "structure": {"cell": {"a": 10.304, "c": 3.928}, "sites": [["Ti", "2a", 0, 0, 0], ["Ti", "8h", 0.3184, 0.3927, 0], ["Te", "8h", 0.0684, 0.2723, 0]], "relaxed_in": "r²SCAN", "starting_structure": "a measured one from the Crystallography Open Database"}, "values": {"has_imaginary_modes": null, "highest_frequency_cm-1": 276, "optical_frequencies_at_gamma_cm-1": [75, 82, 94, 98, 111, 119, 122, 124, 131, 147, 158, 180, 185, 194, 210, 216, 223, 225, 226, 241, 248, 249, 255, 276], "frequencies_at_zone_boundary_cm-1": {"q = (1/2, 0, 1/2)": [-9, 52, 64, 82, 92, 94, 103, 105, 109, 115, 122, 124, 132, 167, 168, 173, 187, 198, 203, 204, 209, 213, 222, 236, 240, 254, 268], "q = (1/2, 1/2, 0)": [27, 41, 51, 75, 82, 90, 100, 105, 109, 118, 123, 132, 147, 157, 158, 184, 197, 214, 218, 221, 223, 232, 232, 245, 252, 257, 276], "q = (0, 0, 1)": [56, 58, 74, 82, 84, 86, 92, 97, 109, 115, 123, 126, 133, 151, 167, 180, 194, 213, 217, 220, 224, 234, 235, 239, 252, 257, 273]}, "dispersion_cm-1": {"(ζ, 0, 0)": {"ζ = 0": [0, 0, 0, 75, 82, 95, 98, 111, 119, 122, 124, 131, 147, 158, 180, 185, 194, 210, 216, 223, 225, 226, 241, 248, 249, 255, 276], "ζ = 1/2*": [37, 41, 48, 67, 85, 93, 95, 111, 113, 119, 122, 126, 146, 159, 167, 180, 195, 211, 217, 221, 224, 230, 237, 245, 251, 256, 274], "ζ = 1": [56, 58, 74, 82, 84, 86, 92, 97, 109, 115, 123, 126, 133, 151, 167, 180, 194, 213, 217, 220, 224, 234, 235, 239, 252, 257, 273]}, "(ζ, ζ, 0)": {"ζ = 0": [0, 0, 0, 75, 82, 95, 98, 111, 119, 122, 124, 131, 147, 158, 180, 185, 194, 210, 216, 223, 225, 226, 241, 248, 249, 255, 276], "ζ = 1/4*": [17, 26, 39, 71, 87, 93, 97, 109, 117, 120, 126, 128, 144, 160, 178, 181, 192, 209, 216, 223, 224, 228, 242, 246, 248, 254, 274], "ζ = 1/2": [30, 40, 49, 73, 86, 94, 104, 109, 109, 117, 119, 131, 142, 166, 166, 182, 189, 208, 217, 223, 225, 230, 243, 243, 247, 254, 273]}, "(0, 0, ζ)": {"ζ = 0": [0, 0, 0, 75, 82, 95, 98, 111, 119, 122, 124, 131, 147, 158, 180, 185, 194, 210, 216, 223, 225, 226, 241, 248, 249, 255, 276], "ζ = 1/2*": [50, 59, 72, 77, 89, 92, 100, 103, 111, 113, 117, 130, 131, 167, 169, 176, 191, 196, 200, 207, 208, 212, 226, 235, 240, 255, 269], "ζ = 1": [56, 58, 74, 82, 84, 86, 92, 97, 109, 115, 123, 126, 133, 151, 167, 180, 194, 213, 217, 220, 224, 234, 235, 239, 252, 257, 273]}}, "density_of_states": {"bin_width_cm-1": 20, "percent_of_modes": [0, 2, 4, 7, 12, 10, 10, 3, 7, 7, 12, 12, 8, 4], "percent_imaginary": 0.1}, "mean_frequency_cm-1": null, "zero_point_energy_meV_per_atom": null, "vibrational_entropy_J_per_K_mol_atoms": null, "isochoric_heat_capacity_J_per_K_mol_atoms": null}, "ground_state": {"method": "r²SCAN", "program": "our DFT code", "energy_above_hull_meV_per_atom": 0, "magnetic_order": "antiferromagnetic"}, "notes_on_the_results": {"notes": ["The force constants are from frozen waves at 8 distinct wavevectors, on a superlattice that is at least 7 Å across. The softest waves were calculated again with more k-points. One more wave was calculated, where the interpolation was imaginary.", "It isn't settled whether any mode is imaginary. The lowest calculated mode is 9i cm⁻¹ at q = (1/2, 0, 1/2). That mode's stiffness is within the calculation's noise of zero. It has 68% of its kinetic energy on Ti and 32% on Te. Ti moves furthest.", "The sums over the modes don't count as values, since they need every mode to be real, which is in doubt. With every imaginary mode taken as a real one of the same size, the sums over the zone give a mean frequency of 157 cm⁻¹, a zero-point energy of 29.2 meV per atom, and at 298 K an entropy of 35.5 and a heat capacity of 23.6 J/(K·mol of atoms). The lowest gap in the spectrum runs from 257 to 268 cm⁻¹.", "The forces are those of its calculated antiferromagnetic order at 0 K.", "The dispersion's lines are in the reciprocal axes of the conventional cell, and run from Γ up to the wave that doubles the primitive cell. A point with * is interpolated, which is least sure for the lowest branches, and can make a real mode imaginary. On a superlattice under 10 Å across, a low mode with * can be off by half or more, as one was in our test of HfVGe. The moments make some equivalent directions unlike. Each line is only one of those, and its indices don't say which. Here the interpolation may well make the lowest modes too soft.", "The remaining notes are on the crystal's structure and ground state.", "Its volume ends 7% larger than in the measured structure from which it began, which is beyond the usual error.", "Only some starts reach its moments, and DFT often gives such a metal moments that the real one lacks, so this one's may not be real.", "In its magnetic order, a distortion strains the crystal by up to 1.6% and shifts atoms by up to 0.07 Å, which is averaged out in the structure that is given."]}, "run_times": {"this_property": ["Our DFT code, r²SCAN single point, 153 runs (spin-polarised): from 2.0 min (18 atoms, 192 k-points) to 39 min (36 atoms, 96 k-points) on 16 vCPUs, summing to 25 h.", "Our DFT code, r²SCAN single point, 44 runs (spin-polarised): from 7.0 min to 42 min (both of those: 36 atoms, 192 k-points) on 32 vCPUs, summing to 12 h.", "phonopy, phonon spectrum and thermal properties from given force constants (9 atoms): 2 s on 4 vCPUs (AMD EPYC).", "phonopy, phonon density of states from given force constants (9 atoms): 1 s on 4 vCPUs (AMD EPYC).", "phonopy, phonon dispersion from given force constants (9 atoms): 1 s on 4 vCPUs (AMD EPYC).", "Together these used 783 vCPU-hours."]}}